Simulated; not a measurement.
{"formula": "Mo2CoNi", "space_group": "Pmmm", "property": "electric field gradients and quadrupole couplings", "method": {"name": "r²SCAN", "program": "our DFT code", "known_error": "In our tests on 74 crystals, none a known magnet or with a U, 83 quadrupole couplings lay typically 10% from the measured ones, but small ones can be far off, and in four salts with nearly degenerate d orbitals Fe's Mössbauer splittings were mostly 1.6 to 3 times too large."}, "notes": ["The gradients are for atoms at rest. Vzz is the tensor's principal value of largest size. A coupling is the size of eQVzz/h, for the isotope's tabulated quadrupole moment Q (Stone, IAEA, INDC(NDS)-0833, 2021).", "The gradient at Ni is less sure than the known error says. In our repeats of gradients over 0.3 × 10²¹ V/m² that passed our other checks, our DFT code's and VASP's sizes differed by over a quarter at 17 of 48 sites of Ni and 12 of 44 of Ir, against 4% of all others.", "The gradients are those of the magnetic state, whose order, uneven filling of the orbitals or slight distortion can give a site a gradient or an asymmetry that the structure's symmetry forbids. Where it makes a site's atoms differ, the largest is given. An NQR line leaves out the hyperfine field of that order, which would split it.", "The remaining notes are on the crystal's structure and ground state.", "r²SCAN puts the magnetic metals Cr, Fe and Co too low in energy beside many of their compounds, so one that has been made can seem unstable, most of all where that element is among its competing phases.", "r²SCAN can give a metal moments that are too large, or that the real one lacks, and can choose the wrong order."], "caution": "Some of these results are doubtful; see the notes after them.", "values": {"sites": {"Mo": {"Vzz_1e21_V_per_m2": 1.6, "asymmetry": 0.76, "isotope": "95Mo", "quadrupole_coupling_size_MHz": 0.85, "highest_NQR_line_MHz": 0.234}, "Co": {"Vzz_1e21_V_per_m2": 0.33, "asymmetry": 0.11, "Vzz_axis": "along a (towards a neighbouring Co)", "isotope": "59Co", "quadrupole_coupling_size_MHz": 3.35, "highest_NQR_line_MHz": 0.716}, "Ni": {"Vzz_1e21_V_per_m2": 0.62, "asymmetry": 0.63, "isotope": "61Ni", "quadrupole_coupling_size_MHz": 2.44, "highest_NQR_line_MHz": 1.3}}}, "structure": {"cell": {"a": 2.646, "b": 3.691, "c": 5.316}, "sites": [["Mo", "2q", 0, 0, 0.2469], ["Co", "1f", 0.5, 0.5, 0], ["Ni", "1h", 0.5, 0.5, 0.5]], "relaxed_in": "r²SCAN", "starting_structure": "a calculated one from the Alexandria database"}, "ground_state": {"method": "r²SCAN", "program": "our DFT code", "energy_above_hull_meV_per_atom": 99, "magnetic_order": "antiferromagnetic"}, "notes_on_the_results": {"notes": ["At Co, a coarser mesh of k-points changes the gradient by 7%.", "By Löwdin's projections, Co's d orbitals hold 7.73 electrons, and dxy + dx²−y² − (dxz + dyz)/2 − dz² is 0.00, with z along the axis of Vzz. These counts move charge from anions to cations, so they compare only between sites with like neighbours, and to about 0.03 electron. A positive imbalance makes Vzz more positive, but uneven p orbitals, which aren't counted, often outweigh it.", "At Mo and Ni, a coarser mesh of k-points may change the gradient by up to a quarter, or by 0.04 × 10²¹ V/m² where it is small."]}, "run_times": {"this_property": ["Our DFT code, r²SCAN single point with electric field gradients, 2 runs (8 atoms, spin-polarised): 53 s (1,728 k-points) and 58 s (4,212 k-points) on 16 vCPUs.", "Our DFT code, r²SCAN single point (8 atoms, 1,008 k-points, spin-polarised): 35 s on 16 vCPUs (Intel Xeon).", "Together these used 39 vCPU-minutes."]}}